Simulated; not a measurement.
{"formula": "RbBaPaS4", "space_group": "I4mm", "property": "effective masses", "method": {"name": "r²SCAN+rVV10 without spin–orbit coupling or phonons, as the bare bands' conductivity masses, averaged over each edge's carriers at 300 K", "program": "The DFT code and BoltzTraP2 26.3.1", "known_error": "We have no test on f bands, whose masses depend strongly on the functional."}, "notes": ["A carrier's mass is the harmonic mean over directions.", "The distance to the next band is the least at one k-point, among the states within 0.1 eV of the edge.", "Values are capped at 50 mₑ. A heavier mass is only rough, and the interpolation's noise can make it far too light.", "In reality an actinide's 5f bands are much changed by spin–orbit coupling and by correlation, which are left out, so the figures for any edge that is made of them are only a rough guide.", "Coordinates of k are in the reciprocal axes of the conventional cell.", "The remaining notes are on the crystal's structure and ground state.", "Few compounds of Pa have been made, so a missing competing phase is likelier than usual.", "The gap in r²SCAN+rVV10 is typically 20 to 30% too narrow, by our tests.", "With spin–orbit coupling a gap in r²SCAN+rVV10 is usually too narrow, so it needn't be nearer the real one than the gap without."], "caution": "Some of these results are doubtful; see the notes after them.", "values": {"electron_mass_mₑ": 2.7, "electron_masses_by_direction_mₑ": {"in the ab plane": 1.8, "along c": "over 50"}, "electron_density_of_states_mass_mₑ": 6.0, "effective_density_of_conduction_states_at_300_K_per_cm3": 3.7e+20, "conduction_bottom_at": "Γ", "distance_to_the_next_conduction_band_eV": 0.0, "hole_mass_mₑ": 0.95, "hole_masses_by_direction_mₑ": {"in the ab plane": 1.2, "along c": 0.66}, "hole_density_of_states_mass_mₑ": 1.5, "effective_density_of_valence_states_at_300_K_per_cm3": 4.7e+19, "valence_top_at": "zone-boundary point k = (0.5, 0.5, 0)", "distance_to_the_next_valence_band_eV": 0.29}, "structure": {"cell": {"a": 5.232, "c": 15.962}, "sites": [["Rb", "2a", 0, 0, 0], ["Ba", "2a", 0, 0, 0.2844], ["Pa", "2a", 0, 0, 0.6394], ["S", "2a", 0, 0, 0.4795], ["S", "2a", 0, 0, 0.8015], ["S", "4b", 0, 0.5, 0.1496]], "relaxed_in": "r²SCAN+rVV10", "starting_structure": "a calculated one from the Alexandria database"}, "ground_state": {"method": "r²SCAN+rVV10", "program": "dft", "energy_above_hull_meV_per_atom": 22, "magnetic_order": "none"}, "notes_on_the_results": {"notes": ["Electrons, whose edge lies at Γ: 1.83 mₑ in the ab plane and 300 along c, with a harmonic mean of 2.74. Their density-of-states mass, with all bands and valleys, is 5.99 mₑ. At the edge's own wavevector, the next band lies 0.42 eV higher. Among the states within 0.1 eV of the edge, that vertical distance falls to zero.", "With spin–orbit coupling the conduction bottom is at the zone-boundary point k = (0.5, 0.5, 0), so the electrons' masses may differ from these."]}, "run_times": {"this_property": ["r²SCAN+rVV10 single point with band energies, 2 runs (7 atoms, 36 k-points): 17 s (bands at 30 k-points) and 18 s (bands at 34 k-points) on 4 vCPUs (Intel Xeon).", "r²SCAN+rVV10 single point with band energies, 4 runs (7 atoms, 36 k-points): from 10 s (bands at 250 k-points) to 18 s (bands at 320 k-points) on 16 vCPUs (Intel Xeon), summing to 54 s.", "BoltzTraP2, band interpolation and Boltzmann transport (7 atoms, 6 bands, 459 irreducible k-points): 10 s on 4 vCPUs (AMD EPYC).", "Together these used 17 vCPU-minutes."]}}